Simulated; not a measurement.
{"formula": "VCoRhZn", "space_group": "F-43m", "property": "Bader charges", "method": {"name": "r²SCAN, with Bader's analysis of the density", "program": "our DFT code", "known_error": "In our tests on over 100 crystals, our DFT code's and VASP's mean charges of an element differed by 0.01 e in the median, and by about 0.3 e at most, in perchlorates, where our DFT code's match a calculation with all the electrons."}, "notes": ["A Bader charge is not an oxidation state: in a salt it's usually smaller, and in an alloy it also counts how the atoms share the space.", "Our own script averages the atoms' charges, and gives any maximum of the density on a bond between two like atoms of a non-metal or metalloid to those atoms.", "Electrons between the atoms, as in an electride, count as an atom's unless the density has a maximum there.", "The remaining notes are on the crystal's structure and ground state.", "r²SCAN puts the magnetic metals Cr, Fe and Co too low in energy beside many of their compounds, so one that has been made can seem unstable, most of all where that element is among its competing phases.", "r²SCAN can give a metal moments that are too large, or that the real one lacks, and can choose the wrong order."], "caution": "The crystal's structure or ground state is in some doubt; see the notes after the results.", "values": {"mean_charges_e": {"V": 1.15, "Co": -0.24, "Rh": -1.09, "Zn": 0.17}, "mean_basin_volumes_Å3": {"V": 9.6, "Co": 12.5, "Rh": 17.4, "Zn": 11.1}}, "structure": {"cell": {"a": 5.87}, "sites": [["V", "4a", 0, 0, 0], ["Co", "4c", 0.25, 0.25, 0.25], ["Rh", "4d", 0.75, 0.75, 0.75], ["Zn", "4b", 0.5, 0.5, 0.5]], "relaxed_in": "r²SCAN", "starting_structure": "a calculated one from the Open Quantum Materials Database"}, "ground_state": {"method": "r²SCAN", "program": "our DFT code", "energy_above_hull_meV_per_atom": 26, "magnetic_order": "antiferromagnetic"}, "notes_on_the_results": {"notes": ["The remaining notes are on the crystal's structure and ground state.", "In its magnetic order, a distortion strains the crystal by up to 0.3%, which is averaged out in the structure that is given."]}, "run_times": {"this_property": ["Our DFT code, r²SCAN single point with Bader charges (8 atoms, 864 k-points, spin-polarised): 4.9 min on 4 vCPUs (Intel Xeon)."]}}